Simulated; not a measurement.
{"formula": "C12H7BrN2O2S", "space_group": "P-1", "property": "electric field gradients and quadrupole couplings", "method": {"name": "r²SCAN+rVV10", "program": "dft", "known_error": "In our tests on 74 crystals, 83 quadrupole couplings of various elements lay typically 10% from the measured ones, and within 25% four times in five, though small ones can be far off."}, "notes": ["The gradients are for atoms at rest. Vzz is the tensor's principal value of largest size. A coupling is the size of eQVzz/h, for the isotope's tabulated quadrupole moment Q (Stone, IAEA, INDC(NDS)-0833, 2021). A site's number counts its element's sites in the structure's order.", "Our tests had no ²H, and no ¹⁴N in a molecule. Where water or a CH₃, NH₃ or NH₄ group turns, a measured coupling is an average, and can be far smaller.", "The remaining notes are on the crystal's structure and ground state.", "In a crystal of molecules, the gap in r²SCAN+rVV10 was typically 35 to 45% narrower than by G₀W₀ in our tests."], "structure": {"cell": {"a": 7.246, "b": 8.568, "c": 9.646, "alpha": 108.58, "beta": 93.43, "gamma": 96.13}, "sites": [["C", "2i", 0.0792, 0.3697, 0.0996], ["C", "2i", 0.1506, 0.833, 0.9729], ["C", "2i", 0.1541, 0.1017, 0.3419], ["C", "2i", 0.1655, 0.9469, 0.3592], ["C", "2i", 0.2193, 0.7409, 0.8484], ["C", "2i", 0.2259, 0.2492, 0.4529], ["C", "2i", 0.2477, 0.9466, 0.492], ["C", "2i", 0.2782, 0.8066, 0.5459], ["C", "2i", 0.3093, 0.2469, 0.5865], ["C", "2i", 0.3164, 0.0942, 0.6043], ["C", "2i", 0.3873, 0.0524, 0.7337], ["C", "2i", 0.395, 0.7841, 0.7873], ["H", "2i", 0.0863, 0.107, 0.2404], ["H", "2i", 0.1102, 0.8327, 0.2722], ["H", "2i", 0.2225, 0.9494, 0.0472], ["H", "2i", 0.2155, 0.3675, 0.4366], ["H", "2i", 0.3662, 0.3603, 0.6736], ["H", "2i", 0.455, 0.6738, 0.7265], ["H", "2i", 0.4966, 0.8605, 0.8779], ["O", "2i", 0.2408, 0.6579, 0.4846], ["O", "2i", 0.4525, 0.1428, 0.8548], ["N", "2i", 0.0184, 0.2298, 0.9973], ["N", "2i", 0.3628, 0.8788, 0.6892], ["S", "2i", 0.0621, 0.5663, 0.761], ["Br", "2i", 0.2999, 0.5047, 0.099]], "relaxed_in": "r²SCAN+rVV10", "starting_structure": "a measured one from the Crystallography Open Database"}, "values": {"sites": {"C1": {"Vzz_1e21_V_per_m2": 1.68, "asymmetry": 0.45}, "C2": {"Vzz_1e21_V_per_m2": -1.97, "asymmetry": 0.49}, "C3": {"Vzz_1e21_V_per_m2": 3.2, "asymmetry": 0.05}, "C4": {"Vzz_1e21_V_per_m2": 3.45, "asymmetry": 0.12}, "C5": {"Vzz_1e21_V_per_m2": -1.86, "asymmetry": 0.71}, "C6": {"Vzz_1e21_V_per_m2": 3.49, "asymmetry": 0.13}, "C7": {"Vzz_1e21_V_per_m2": 2.34, "asymmetry": 0.63}, "C8": {"Vzz_1e21_V_per_m2": 3.42, "asymmetry": 0.7}, "C9": {"Vzz_1e21_V_per_m2": 3.29, "asymmetry": 0.05}, "C10": {"Vzz_1e21_V_per_m2": 2.41, "asymmetry": 0.61}, "C11": {"Vzz_1e21_V_per_m2": 3.38, "asymmetry": 0.74}, "C12": {"Vzz_1e21_V_per_m2": 3.2, "asymmetry": 0.59}, "H1": {"Vzz_1e21_V_per_m2": 2.84, "asymmetry": 0.05, "isotope": "2H", "quadrupole_coupling_size_MHz": 0.196, "highest_NQR_line_MHz": 0.149}, "H2": {"Vzz_1e21_V_per_m2": 2.81, "asymmetry": 0.04, "isotope": "2H", "quadrupole_coupling_size_MHz": 0.194, "highest_NQR_line_MHz": 0.148}, "H3": {"Vzz_1e21_V_per_m2": 2.93, "asymmetry": 0.1, "isotope": "2H", "quadrupole_coupling_size_MHz": 0.203, "highest_NQR_line_MHz": 0.157}, "H4": {"Vzz_1e21_V_per_m2": 2.77, "asymmetry": 0.05, "isotope": "2H", "quadrupole_coupling_size_MHz": 0.191, "highest_NQR_line_MHz": 0.146}, "H5": {"Vzz_1e21_V_per_m2": 2.89, "asymmetry": 0.05, "isotope": "2H", "quadrupole_coupling_size_MHz": 0.2, "highest_NQR_line_MHz": 0.152}, "H6": {"Vzz_1e21_V_per_m2": 2.71, "asymmetry": 0.06, "isotope": "2H", "quadrupole_coupling_size_MHz": 0.187, "highest_NQR_line_MHz": 0.143}, "H7": {"Vzz_1e21_V_per_m2": 2.68, "asymmetry": 0.05, "isotope": "2H", "quadrupole_coupling_size_MHz": 0.185, "highest_NQR_line_MHz": 0.141}, "O1": {"Vzz_1e21_V_per_m2": -15.5, "asymmetry": 0.05, "isotope": "17O", "quadrupole_coupling_size_MHz": 9.6, "highest_NQR_line_MHz": 2.88}, "O2": {"Vzz_1e21_V_per_m2": -15.5, "asymmetry": 0.08, "isotope": "17O", "quadrupole_coupling_size_MHz": 9.57, "highest_NQR_line_MHz": 2.87}, "N1": {"Vzz_1e21_V_per_m2": -8.3, "asymmetry": 0.02, "isotope": "14N", "quadrupole_coupling_size_MHz": 4.1, "highest_NQR_line_MHz": 3.1}, "N2": {"Vzz_1e21_V_per_m2": -7.02, "asymmetry": 0.22, "isotope": "14N", "quadrupole_coupling_size_MHz": 3.47, "highest_NQR_line_MHz": 2.8}, "S": {"Vzz_1e21_V_per_m2": 16.1, "asymmetry": 0.49, "isotope": "33S", "quadrupole_coupling_size_MHz": 27.0, "highest_NQR_line_MHz": 14.1}, "Br": {"Vzz_1e21_V_per_m2": 80.3, "asymmetry": 0.12, "Vzz_axis": "towards a neighbouring C", "isotope": "79Br", "quadrupole_coupling_size_MHz": 599, "highest_NQR_line_MHz": 300}}}, "ground_state": {"method": "r²SCAN+rVV10", "program": "dft", "energy_above_hull_meV_per_atom": 292, "magnetic_order": "none"}, "notes_on_the_results": {"notes": ["By Löwdin's projections, Br's p orbital along the axis of Vzz holds 1.15 electrons, and the two across it 1.93 each on average. These counts move charge from anions to cations, so they compare only between sites with like neighbours, and to about 0.03 electron. In our tests such counts followed large changes of a gradient, but not always those of about 10%."]}, "run_times": {"this_property": ["r²SCAN+rVV10 single point with electric field gradients (50 atoms, 75 k-points): 20 s on 16 vCPUs (AMD EPYC).", "r²SCAN+rVV10 single point (50 atoms, 75 k-points): 28 s on 16 vCPUs (AMD EPYC).", "Together these used 13 vCPU-minutes."]}}